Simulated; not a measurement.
{"material": "amorphous SiO₂/largely crystalline HfO₂ with an oxide layer of 50% Dy and 50% La, at 3.6×10¹⁴ cations/cm²", "family": "thinner and thicker dipole layers between amorphous silica and largely crystalline hafnia", "design": {"dopant": "La", "codopant": "Dy", "share": 50, "cations": 4}, "added_cations_1e14_per_cm2": {"Dy": 1.81, "La": 1.81}, "method": "Learned potentials made this structure. NEP89 quenched the two films, and PET-MAD relaxed them, and then, with every mass set to 25 u, melted the middle of the stack at 5000 K, held it at 3200 K for 4.5 ps, cooled it to 1400 K in 9 ps and then to 100 K, and relaxed it. r²SCAN in our DFT code at 500 eV (PAW, Γ point, dipole correction) then relaxed it for up to 12 steps, towards 0.12 eV/Å. Atoms tagged 0 stayed where the potentials put them, and those tagged 2 moved as one body. The undoped stacks' and crystalline oxides' values were calculated beforehand in our DFT code, with the same PAW files. A threshold shift is the vacuum step of a blank, which is the same stack with a layer of HfO₂, less this stack's. The learned potential is poor for open 4f shells, so it melted Y in place of Dy, and only the DFT relaxation tells the two apart. There Dy is trivalent, with its 4f electrons held in the core, so their levels are left out of the gap. The blank's layer has as many cations as this one. What HSE06 adds to the blank is taken from a blank with eight. No cell was tested for whether bonds still join the silica to the hafnia.", "check_against_measurements": "At this dose the method failed its check. With La, Al and Y, mean shifts from the blank were 0.165 V off, where predicting no shift gives 0.166, though the three came out in the measured order. From the stack with no layer, which wasn't the check's zero, they were 0.05 V off. The measured values were interpolated or scaled from other doses, and the other elements and quantities are unchecked at this one. Measured with Dy alone, in other stacks: about −0.25 V from a 1 nm cap, of which an unknown share reached the interface (Van Elshocht et al., Journal of Vacuum Science and Technology B 27, 209, 2009). Measured with La alone, in other stacks: −55 mV for each 10¹⁴/cm² (Suarez-Segovia et al., IEEE Electron Device Letters), and −0.35 V from a cap of unknown dose (Sato et al., VLSI Symposium 2008).", "limits": "There is no silicon channel, gate metal or fixed charge, and the layer was put at the interface by hand. The potentials have no explicit long-range electrostatics. PET-MAD's energies favour large dipoles more than r²SCAN's do, so it probably exaggerates differences between layers. The slab's free faces can set its gap. The melt's height is fixed by an assumed volume for each oxide, which the added thickness mostly repeats.", "note": "This is one small glass. Its step scatters from glass to glass by 0.6 to 1.2 V, depending on the layer, so only the mean of many is a prediction. A state's shares are as our DFT code divides it among the atoms, and another division would give other shares.", "caution": "Some of these results are doubtful; see the notes after them.", "zero_of_the_shifts": "The blank only adds HfO₂ to HfO₂, which should shift nothing, yet its vacuum step lies 0.21 ± 0.05 V from that of the stack with no layer, for an unknown cause. So the zero of these shifts is unsure by about that much, and those from the blank were mostly more negative than the measured ones.", "threshold_shift_of_all_cells_V": {"mean": -0.312, "standard_error": 0.072, "cells": 128, "mean_from_the_stack_with_no_layer": -0.099}, "r2SCAN": {"vacuum_step_hafnia_less_silica_eV": -2.72, "slab_gap_eV": 3.36, "highest_filled_state_shares": {"Si": 0.04, "O": 0.93, "Hf": 0.0, "Dy": 0.03, "La": 0.0}, "lowest_empty_state_shares": {"Si": 0.0, "O": 0.4, "Hf": 0.6, "Dy": 0.0, "La": 0.0}, "threshold_shift_V": 1.027, "largest_force_left_eV_per_angstrom": 0.072, "dopants": {"Dy": {"effective_coordination_number": 4.44, "oxygen_bond_angstrom": 2.194, "share_of_its_oxygens_on_Si": 0.75, "share_of_its_oxygens_on_Hf": 0.38}, "La": {"effective_coordination_number": 5.68, "oxygen_bond_angstrom": 2.49, "share_of_its_oxygens_on_Si": 0.73, "share_of_its_oxygens_on_Hf": 0.82}}, "Si_O_Si_bridges": 39, "oxygens_on_one_Si": 18, "O_O_bonds": 0}, "structure_from_the_learned_potentials": {"cell_angstrom": [10.5, 10.5, 28.0], "elements": "Si Si O O O Si O Si Si O O Si O O Si O O O O O O Si O O Si Si Si Si O O O Si O O O O Si O Si O O O O O Si O O O Si O O Si O Si O O Si O O O Si O Si O O O O O Si O Si O Hf O Hf O O O O O O O O O Hf Hf Hf Hf O O O O O O O Hf Hf Hf O O O O O Hf Hf O O O O Hf O Hf O O O Hf O Hf Hf O Hf O O Hf O O O O Hf Hf Hf O Hf O O O O O Hf O Hf O O O Dy Dy O O O O O O La La", "tags": "1101001110111000010010110100001001100010000000110111110001011111001110111111111111212121212221121122212222212222121221221212122121211121211112221111111111", "positions_angstrom": [[7.438, 5.213, 15.402], [5.814, 7.547, 9.66], [6.332, 1.3, 5.272], [2.3, 3.495, 13.553], [5.314, 8.679, 8.48], [4.929, 1.329, 6.126], [3.699, 1.435, 12.29], [8.702, 4.112, 10.582], [4.937, 7.159, 15.749], [9.841, 3.925, 6.999], [6.804, 2.045, 12.952], [7.388, 0.668, 13.537], [9.703, 2.812, 11.171], [1.359, 10.039, 5.519], [8.41, 9.022, 7.466], [3.289, 8.158, 5.699], [5.456, 6.79, 6.496], [7.422, 4.146, 11.614], [3.045, 9.826, 7.712], [9.927, 9.384, 7.037], [4.546, 6.637, 10.098], [8.284, 3.799, 7.461], [1.63, 1.368, 10.862], [8.792, 1.081, 14.332], [10.483, 0.13, 6.164], [7.828, 8.567, 11.998], [7.74, 1.018, 6.047], [6.879, 6.454, 7.19], [4.402, 2.863, 6.206], [0.426, 1.409, 7.034], [9.912, 0.512, 9.885], [3.821, 6.833, 6.478], [3.861, 0.31, 5.436], [4.868, 3.791, 12.473], [6.295, 10.481, 14.518], [8.003, 7.577, 6.861], [0.567, 2.962, 7.426], [3.082, 6.84, 7.957], [0.227, 1.873, 10.221], [7.867, 2.301, 7.033], [8.279, 9.181, 9.058], [9.19, 0.723, 5.293], [6.716, 6.516, 8.809], [3.444, 5.372, 5.852], [4.472, 10.071, 8.485], [1.948, 3.514, 6.851], [3.232, 10.322, 15.107], [3.987, 0.101, 9.979], [2.856, 9.693, 6.082], [8.161, 7.707, 13.31], [9.553, 5.426, 10.786], [3.423, 5.827, 9.188], [6.612, 8.064, 10.998], [2.098, 0.688, 15.869], [8.104, 3.951, 9.053], [0.556, 2.949, 9.044], [3.469, 4.04, 6.801], [4.175, 6.304, 16.937], [7.447, 10.14, 6.828], [3.928, 7.183, 14.53], [6.461, 3.614, 12.792], [2.549, 9.565, 11.969], [3.74, 2.799, 13.142], [6.72, 1.759, 16.568], [3.98, 4.497, 8.306], [5.157, 0.792, 7.66], [2.181, 5.615, 10.149], [9.305, 8.652, 11.288], [2.953, 0.43, 11.218], [7.414, 4.981, 6.765], [9.717, 9.385, 9.867], [0.471, 8.496, 9.492], [7.163, 8.575, 17.374], [0.565, 7.045, 16.215], [3.995, 9.105, 18.374], [0.895, 1.321, 14.97], [10.212, 8.696, 18.699], [5.867, 5.268, 19.193], [9.02, 3.103, 19.013], [2.602, 0.026, 19.024], [4.398, 2.539, 14.643], [8.6, 8.881, 15.951], [2.302, 9.522, 22.719], [0.272, 9.232, 14.492], [2.3, 2.837, 21.194], [9.813, 10.463, 15.719], [5.8, 8.086, 21.199], [7.577, 1.612, 18.329], [4.05, 6.683, 20.713], [7.968, 7.009, 18.069], [9.302, 9.518, 22.724], [7.55, 9.205, 20.906], [2.3, 1.461, 22.666], [2.513, 7.783, 18.911], [4.755, 0.338, 17.649], [4.052, 0.172, 22.291], [0.651, 6.964, 18.131], [7.776, 5.186, 18.736], [2.301, 6.712, 22.669], [0.551, 9.205, 20.903], [0.553, 6.684, 20.712], [7.552, 10.176, 18.364], [0.55, 3.955, 20.901], [5.8, 2.838, 21.194], [7.552, 0.171, 22.292], [2.298, 4.27, 22.72], [7.549, 6.685, 20.713], [5.843, 2.404, 19.139], [4.049, 1.434, 20.71], [7.551, 5.421, 22.292], [0.553, 1.433, 20.708], [9.301, 2.837, 21.193], [7.508, 4.521, 16.869], [5.802, 4.266, 22.723], [5.604, 8.251, 19.071], [4.05, 5.421, 22.294], [7.552, 1.433, 20.709], [9.791, 7.388, 14.53], [0.551, 5.421, 22.291], [9.301, 6.708, 22.666], [0.594, 10.458, 18.814], [4.051, 3.956, 20.906], [4.059, 3.807, 17.823], [9.301, 8.087, 21.198], [2.906, 1.846, 16.667], [4.054, 9.208, 20.902], [9.301, 1.457, 22.662], [9.768, 1.018, 17.651], [2.302, 8.088, 21.196], [3.873, 1.926, 18.585], [0.552, 0.172, 22.29], [9.9, 5.437, 18.585], [4.021, 5.59, 18.795], [1.24, 10.169, 16.842], [5.8, 9.515, 22.728], [0.647, 3.728, 16.27], [9.301, 4.268, 22.721], [1.922, 5.244, 18.26], [5.115, 0.973, 15.69], [5.188, 8.596, 16.525], [0.45, 3.75, 18.242], [5.802, 1.456, 22.661], [7.551, 3.956, 20.904], [5.798, 6.707, 22.669], [2.31, 8.559, 13.804], [0.605, 6.842, 10.898], [8.963, 5.482, 14.886], [0.748, 6.968, 13.214], [7.555, 10.141, 12.32], [2.004, 2.691, 19.122], [6.755, 4.307, 14.241], [6.466, 6.573, 15.568], [2.953, 4.323, 15.873], [10.452, 3.232, 14.054]]}, "structure_after_r2SCAN": {"cell_angstrom": [10.5, 10.5, 28.0], "elements": "Si Si O O O Si O Si Si O O Si O O Si O O O O O O Si O O Si Si Si Si O O O Si O O O O Si O Si O O O O O Si O O O Si O O Si O Si O O Si O O O Si O Si O O O O O Si O Si O Hf O Hf O O O O O O O O O Hf Hf Hf Hf O O O O O O O Hf Hf Hf O O O O O Hf Hf O O O O Hf O Hf O O O Hf O Hf Hf O Hf O O Hf O O O O Hf Hf Hf O Hf O O O O O Hf O Hf O O O Dy Dy O O O O O O La La", "tags": "1101001110111000010010110100001001100010000000110111110001011111001110111111111111212121212221121122212222212222121221221212122121211121211112221111111111", "positions_angstrom": [[7.26, 5.233, 15.16], [5.77, 7.531, 9.627], [6.332, 1.3, 5.272], [2.159, 3.512, 13.286], [5.314, 8.679, 8.48], [4.929, 1.329, 6.126], [3.623, 1.368, 12.249], [8.676, 4.12, 10.562], [4.77, 7.146, 15.484], [9.841, 3.925, 6.999], [6.613, 2.067, 12.772], [7.24, 0.694, 13.308], [9.664, 2.805, 11.154], [1.359, 10.039, 5.519], [8.41, 9.022, 7.466], [3.289, 8.158, 5.699], [5.456, 6.79, 6.496], [7.374, 4.165, 11.543], [3.045, 9.826, 7.712], [9.927, 9.384, 7.037], [4.521, 6.614, 10.086], [8.284, 3.799, 7.461], [1.589, 1.357, 10.825], [8.629, 1.108, 14.108], [10.483, 0.13, 6.164], [7.76, 8.607, 11.884], [7.74, 1.018, 6.047], [6.879, 6.454, 7.19], [4.402, 2.863, 6.206], [0.426, 1.409, 7.034], [9.86, 0.527, 9.867], [3.821, 6.833, 6.478], [3.861, 0.31, 5.436], [4.717, 3.787, 12.189], [6.156, 10.46, 14.267], [8.003, 7.577, 6.861], [0.567, 2.962, 7.426], [3.082, 6.84, 7.957], [0.196, 1.866, 10.189], [7.867, 2.301, 7.033], [8.279, 9.181, 9.058], [9.19, 0.723, 5.293], [6.716, 6.516, 8.809], [3.444, 5.372, 5.852], [4.472, 10.071, 8.485], [1.948, 3.514, 6.851], [3.066, 10.318, 14.854], [3.986, 0.114, 9.959], [2.856, 9.693, 6.082], [7.994, 7.77, 13.222], [9.548, 5.405, 10.817], [3.41, 5.807, 9.173], [6.544, 8.068, 10.946], [1.925, 0.704, 15.581], [8.104, 3.951, 9.053], [0.556, 2.949, 9.044], [3.469, 4.04, 6.801], [4.019, 6.328, 16.699], [7.447, 10.14, 6.828], [3.749, 7.065, 14.28], [6.29, 3.635, 12.599], [2.446, 9.507, 11.811], [3.61, 2.823, 12.932], [6.537, 1.773, 16.272], [3.98, 4.497, 8.306], [5.157, 0.792, 7.66], [2.152, 5.556, 10.099], [9.281, 8.65, 11.263], [2.896, 0.394, 11.144], [7.414, 4.981, 6.765], [9.708, 9.398, 9.855], [0.466, 8.532, 9.457], [6.974, 8.568, 17.052], [0.427, 7.03, 15.983], [3.789, 9.102, 18.042], [0.732, 1.317, 14.667], [10.002, 8.698, 18.424], [5.68, 5.243, 18.968], [8.836, 3.097, 18.726], [2.415, 0.024, 18.736], [4.257, 2.632, 14.444], [8.474, 8.88, 15.724], [2.103, 9.524, 22.411], [0.128, 9.221, 14.25], [2.101, 2.84, 20.885], [9.655, 10.461, 15.45], [5.6, 8.088, 20.891], [7.393, 1.606, 18.023], [3.851, 6.685, 20.405], [7.764, 7.024, 17.809], [9.103, 9.52, 22.415], [7.351, 9.207, 20.598], [2.1, 1.464, 22.358], [2.299, 7.808, 18.637], [4.554, 0.34, 17.337], [3.853, 0.174, 21.982], [0.457, 6.961, 17.896], [7.585, 5.199, 18.464], [2.102, 6.714, 22.36], [0.352, 9.207, 20.595], [0.354, 6.686, 20.404], [7.316, 10.175, 18.051], [0.351, 3.957, 20.592], [5.601, 2.84, 20.885], [7.352, 0.173, 21.984], [2.099, 4.272, 22.412], [7.35, 6.687, 20.404], [5.652, 2.392, 18.838], [3.85, 1.436, 20.401], [7.352, 5.424, 21.984], [0.354, 1.435, 20.399], [9.102, 2.839, 20.885], [7.302, 4.527, 16.619], [5.603, 4.268, 22.414], [5.389, 8.256, 18.762], [3.851, 5.424, 21.986], [7.353, 1.435, 20.4], [9.664, 7.38, 14.321], [0.352, 5.423, 21.983], [9.102, 6.71, 22.358], [0.409, 10.459, 18.533], [3.852, 3.958, 20.597], [3.871, 3.814, 17.538], [9.102, 8.089, 20.889], [2.708, 1.868, 16.378], [3.855, 9.21, 20.594], [9.102, 1.459, 22.354], [9.564, 0.998, 17.383], [2.103, 8.09, 20.888], [3.681, 1.931, 18.272], [0.352, 0.174, 21.981], [9.7, 5.438, 18.32], [3.853, 5.57, 18.526], [1.067, 10.191, 16.567], [5.601, 9.518, 22.419], [0.478, 3.747, 15.998], [9.102, 4.27, 22.412], [1.732, 5.247, 18.0], [4.951, 0.983, 15.389], [4.982, 8.613, 16.202], [0.267, 3.761, 17.956], [5.603, 1.458, 22.352], [7.352, 3.958, 20.595], [5.599, 6.709, 22.36], [2.174, 8.521, 13.627], [0.601, 6.829, 10.783], [8.781, 5.481, 14.647], [0.649, 6.929, 13.058], [7.487, 10.202, 12.086], [1.811, 2.689, 18.826], [6.496, 4.36, 14.037], [6.32, 6.615, 15.351], [2.75, 4.39, 15.591], [10.282, 3.227, 13.744]]}, "notes_on_the_results": {"known_limit": "Where our DFT code holds a lanthanide's 4f shell in the core, it uses pslibrary's PAW files with an added f projector. That projector was set by agreement with VASP, so a repeat in VASP isn't wholly independent. "}, "run_times": ["melt and quench of 2 cells with the learned potential PET-MAD, 64 runs (154 atoms): 1,974 to 5,751 s each on 4 vCPUs (AMD EPYC, Intel Xeon).", "r²SCAN relaxation in our DFT code, 128 runs (154 atoms): 101 to 719 s each on 16 vCPUs (AMD EPYC, Intel Xeon).", "HSE06 single point in our DFT code, 4 runs (154 atoms): 476 to 935 s each on 16 vCPUs (AMD EPYC, Intel Xeon)."]}